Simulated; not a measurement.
{"material": "amorphous SiO₂/largely crystalline HfO₂ with an oxide layer of 50% Be and 50% Mg, at 10.9×10¹⁴ cations/cm²", "family": "thinner and thicker dipole layers between amorphous silica and largely crystalline hafnia", "design": {"dopant": "Be", "codopant": "Mg", "share": 50, "cations": 12}, "added_cations_1e14_per_cm2": {"Be": 5.44, "Mg": 5.44}, "method": "Learned potentials made this structure. NEP89 quenched the two films, and PET-MAD relaxed them, and then, with every mass set to 25 u, melted the middle of the stack at 5000 K, held it at 3200 K for 4.5 ps, cooled it to 1400 K in 9 ps and then to 100 K, and relaxed it. r²SCAN at 500 eV (PAW, Γ point, dipole correction) then relaxed it for up to 12 steps, towards 0.12 eV/Å. Atoms tagged 0 stayed where the potentials put them, and those tagged 2 moved as one body. The undoped stacks' and crystalline oxides' values were calculated beforehand in the DFT code, with the same PAW files. A threshold shift is the vacuum step of a blank, which is the same stack with a layer of HfO₂, less this stack's. The blank's layer has as many cations as this one. What HSE06 adds to the blank is taken from a blank with eight. No cell was tested for whether bonds still join the silica to the hafnia.", "check_against_measurements": "At this dose the method failed its check. With La, Al and Y, mean shifts from the blank were 0.37 V off, where predicting no shift gives 0.29, though the three came out in the measured order. From the stack with no layer, which wasn't the check's zero, they were 0.20 V off. The measured values were interpolated or scaled from other doses, and the other elements and quantities are unchecked at this one. No measured shift was compared for Be. Measured with Mg alone, in other stacks: −0.2 V (Ritzenthaler et al., ICICDT 2015) and −0.5 V (Sato et al., VLSI Symposium 2008), both at unknown doses.", "limits": "There is no silicon channel, gate metal or fixed charge, and the layer was put at the interface by hand. The potentials have no explicit long-range electrostatics. PET-MAD's energies favour large dipoles more than r²SCAN's do, so it probably exaggerates differences between layers. The slab's free faces can set its gap. The melt's height is fixed by an assumed volume for each oxide, which the added thickness mostly repeats.", "note": "This is one small glass. Its step scatters from glass to glass by 0.6 to 1.2 V, depending on the layer, so only the mean of many is a prediction. A state's shares are as the DFT code divides it among the atoms, and another division would give other shares.", "zero_of_the_shifts": "The blank only adds HfO₂ to HfO₂, which should shift nothing, yet its vacuum step lies 0.41 ± 0.05 V from that of the stack with no layer, for an unknown cause. So the zero of these shifts is unsure by about that much, and those from the blank were mostly more negative than the measured ones. This layer's mean shift is negative from the blank and positive from the stack with no layer, so the calculation doesn't show which way it moves a threshold.", "threshold_shift_of_all_cells_V": {"mean": -0.399, "standard_error": 0.084, "cells": 128, "mean_from_the_stack_with_no_layer": 0.011}, "r2SCAN": {"vacuum_step_hafnia_less_silica_eV": -1.058, "slab_gap_eV": 4.05, "highest_filled_state_shares": {"Si": 0.03, "O": 0.94, "Hf": 0.0, "Mg": 0.02, "Be": 0.0}, "lowest_empty_state_shares": {"Si": 0.01, "O": 0.43, "Hf": 0.54, "Mg": 0.01, "Be": 0.01}, "threshold_shift_V": -0.696, "largest_force_left_eV_per_angstrom": 0.056, "dopants": {"Be": {"effective_coordination_number": 3.44, "oxygen_bond_angstrom": 1.614, "share_of_its_oxygens_on_Si": 0.62, "share_of_its_oxygens_on_Hf": 0.38}, "Mg": {"effective_coordination_number": 4.16, "oxygen_bond_angstrom": 2.017, "share_of_its_oxygens_on_Si": 0.74, "share_of_its_oxygens_on_Hf": 0.35}}, "Si_O_Si_bridges": 38, "oxygens_on_one_Si": 21, "O_O_bonds": 0}, "structure_from_the_learned_potentials": {"cell_angstrom": [10.5, 10.5, 28.0], "elements": "Si O O O O O O O O O Si O Si O O Si Si Si O O O O Si O O O O O Si O O Si O O O Si Si O O O O O O O O Si O Si O O Si Si Si O Si Si Si Si O O Si O O Si O O O Si O O Si O O O Hf Hf Hf O O Hf Hf O O O O Hf O O O Hf O O Hf O O O Hf O O Hf Hf Hf O Hf O O O O Hf O Hf O O O Hf Hf O O O O Hf O Hf O Hf O O O O Hf O O O O O O O Hf O O O O Hf Hf Mg O O O Mg O Be O O Be O Mg Mg O Be Be O Be Mg O O O Mg Be", "tags": "101111111000101100001001001001001111110001001000101111111000110011000111211211111111222211121212121221211221222221112122212122121222112111211222111111111111111111111111", "positions_angstrom": [[10.012, 4.778, 12.066], [1.604, 3.578, 8.446], [9.072, 1.63, 9.456], [1.037, 2.089, 10.57], [8.627, 5.469, 12.625], [8.298, 9.63, 9.615], [6.615, 4.692, 17.732], [5.082, 4.552, 10.354], [4.973, 0.263, 10.703], [5.848, 6.997, 8.808], [1.526, 3.075, 6.912], [8.261, 9.441, 5.181], [10.294, 4.55, 16.113], [1.726, 1.472, 6.847], [9.309, 8.056, 11.748], [10.029, 0.347, 13.314], [8.939, 3.014, 5.828], [4.393, 4.19, 6.854], [9.164, 0.213, 7.304], [5.529, 4.785, 5.796], [2.689, 9.708, 10.027], [5.599, 0.946, 6.01], [9.341, 0.075, 5.687], [0.109, 9.342, 13.49], [7.541, 5.536, 7.366], [2.897, 3.779, 6.249], [3.883, 3.004, 12.467], [0.413, 10.182, 5.425], [8.28, 0.438, 8.625], [4.363, 7.806, 13.178], [4.138, 5.215, 8.087], [7.196, 8.347, 5.814], [2.314, 7.221, 9.099], [6.92, 1.763, 15.663], [9.766, 0.648, 11.753], [9.925, 1.956, 10.788], [1.686, 8.658, 9.075], [1.852, 8.125, 12.007], [1.435, 9.415, 7.665], [3.192, 10.084, 5.777], [8.231, 4.339, 5.124], [6.007, 0.156, 13.76], [5.116, 2.912, 7.55], [6.744, 0.899, 8.34], [8.462, 7.008, 9.501], [7.1, 5.345, 5.806], [7.702, 2.66, 6.851], [7.386, 6.855, 8.309], [3.28, 1.708, 9.329], [7.171, 6.848, 5.126], [2.215, 2.858, 9.748], [4.827, 5.887, 9.432], [4.036, 4.447, 11.73], [9.398, 3.505, 15.299], [3.99, 0.23, 9.478], [9.159, 8.341, 10.133], [7.152, 1.254, 14.08], [1.708, 10.411, 6.408], [7.702, 8.119, 7.343], [9.097, 1.572, 5.036], [2.286, 0.454, 14.203], [0.137, 5.667, 10.934], [4.488, 10.1, 8.006], [6.295, 1.896, 7.148], [0.212, 8.693, 9.792], [2.926, 5.635, 12.472], [5.653, 8.899, 5.831], [4.717, 10.113, 6.397], [10.487, 3.394, 6.338], [2.696, 4.158, 10.599], [5.31, 6.853, 12.241], [4.511, 6.891, 10.779], [4.426, 5.918, 22.964], [4.915, 6.048, 19.413], [7.83, 6.688, 15.915], [5.864, 9.422, 21.438], [2.838, 2.996, 16.471], [2.525, 4.479, 15.04], [6.773, 7.471, 12.618], [9.46, 0.862, 18.831], [3.595, 7.604, 19.038], [5.219, 2.338, 19.354], [8.524, 2.684, 18.238], [8.858, 7.34, 14.42], [1.984, 5.92, 22.913], [0.614, 2.421, 21.432], [9.676, 9.42, 22.964], [4.75, 0.671, 21.146], [3.303, 4.692, 17.558], [7.649, 3.538, 16.476], [0.432, 5.993, 15.854], [9.999, 7.671, 21.15], [6.626, 9.089, 17.674], [4.751, 7.67, 21.151], [0.135, 9.487, 19.219], [10.0, 4.171, 21.148], [1.492, 10.084, 17.301], [1.984, 2.421, 22.906], [2.986, 10.493, 12.809], [8.53, 4.169, 22.541], [5.867, 2.42, 21.442], [9.948, 4.017, 18.859], [9.676, 5.92, 22.964], [10.195, 7.669, 18.446], [6.515, 8.205, 15.82], [4.75, 4.169, 21.15], [2.026, 0.668, 20.95], [7.94, 10.369, 18.101], [0.615, 5.921, 21.438], [1.984, 9.424, 22.911], [3.278, 4.168, 22.538], [7.235, 2.423, 22.92], [7.278, 4.166, 20.957], [8.666, 0.64, 14.116], [4.988, 4.22, 18.591], [2.544, 6.258, 16.406], [7.278, 0.676, 20.957], [1.814, 6.999, 18.206], [7.277, 7.67, 20.956], [4.425, 9.42, 22.961], [3.278, 0.669, 22.536], [0.337, 2.364, 19.418], [5.864, 5.919, 21.44], [4.045, 7.396, 17.1], [3.279, 7.669, 22.539], [7.235, 9.424, 22.911], [5.319, 0.21, 17.189], [2.028, 4.172, 20.952], [0.843, 1.246, 13.788], [8.529, 7.67, 22.54], [9.678, 2.419, 22.961], [9.999, 0.67, 21.146], [5.373, 9.233, 19.276], [2.1, 6.972, 14.425], [4.425, 2.418, 22.964], [8.24, 7.644, 17.762], [2.883, 9.52, 18.742], [4.238, 0.578, 18.88], [7.235, 5.921, 22.913], [2.178, 9.912, 15.413], [0.294, 8.514, 16.734], [2.027, 7.67, 20.955], [0.615, 9.42, 21.436], [8.53, 0.67, 22.54], [7.08, 4.394, 13.213], [10.385, 5.89, 19.387], [6.818, 2.465, 13.094], [0.683, 4.506, 13.24], [4.933, 1.278, 12.349], [9.056, 5.082, 17.148], [0.3, 8.448, 12.2], [4.835, 2.832, 16.748], [9.466, 3.285, 11.575], [8.381, 7.069, 12.805], [7.088, 5.002, 15.145], [1.913, 6.14, 10.655], [0.264, 7.857, 14.884], [0.776, 3.783, 17.196], [2.854, 7.308, 13.073], [5.58, 1.52, 16.443], [2.733, 1.357, 17.723], [1.928, 5.42, 13.798], [5.907, 8.76, 14.008], [2.993, 1.814, 14.78], [5.354, 5.252, 12.659], [0.024, 0.833, 17.225], [2.058, 3.035, 13.385], [2.65, 9.448, 11.671]]}, "structure_after_r2SCAN": {"cell_angstrom": [10.5, 10.5, 28.0], "elements": "Si O O O O O O O O O Si O Si O O Si Si Si O O O O Si O O O O O Si O O Si O O O Si Si O O O O O O O O Si O Si O O Si Si Si O Si Si Si Si O O Si O O Si O O O Si O O Si O O O Hf Hf Hf O O Hf Hf O O O O Hf O O O Hf O O Hf O O O Hf O O Hf Hf Hf O Hf O O O O Hf O Hf O O O Hf Hf O O O O Hf O Hf O Hf O O O O Hf O O O O O O O Hf O O O O Hf Hf Mg O O O Mg O Be O O Be O Mg Mg O Be Be O Be Mg O O O Mg Be", "tags": "101111111000101100001001001001001111110001001000101111111000110011000111211211111111222211121212121221211221222221112122212122121222112111211222111111111111111111111111", "positions_angstrom": [[9.884, 4.717, 11.975], [1.604, 3.578, 8.446], [9.098, 1.621, 9.412], [0.992, 2.141, 10.64], [8.507, 5.433, 12.521], [8.246, 9.627, 9.606], [6.281, 4.634, 17.579], [5.124, 4.508, 10.334], [4.918, 0.208, 10.691], [5.848, 6.997, 8.808], [1.526, 3.075, 6.912], [8.261, 9.441, 5.181], [9.969, 4.375, 15.906], [1.726, 1.472, 6.847], [9.214, 8.01, 11.713], [9.881, 0.259, 13.271], [8.939, 3.014, 5.828], [4.393, 4.19, 6.854], [9.164, 0.213, 7.304], [5.529, 4.785, 5.796], [2.66, 9.62, 10.008], [5.599, 0.946, 6.01], [9.341, 0.075, 5.687], [-0.014, 9.262, 13.438], [7.541, 5.536, 7.366], [2.897, 3.779, 6.249], [3.809, 2.943, 12.393], [0.413, 10.182, 5.425], [8.28, 0.438, 8.625], [4.192, 7.73, 13.092], [4.138, 5.215, 8.087], [7.196, 8.347, 5.814], [2.16, 7.16, 9.029], [6.667, 1.576, 15.595], [9.686, 0.603, 11.709], [9.871, 1.929, 10.784], [1.621, 8.623, 9.054], [1.735, 8.019, 11.938], [1.435, 9.415, 7.665], [3.192, 10.084, 5.777], [8.231, 4.339, 5.124], [5.84, 0.057, 13.661], [5.116, 2.912, 7.55], [6.744, 0.899, 8.34], [8.467, 6.991, 9.481], [7.1, 5.345, 5.806], [7.702, 2.66, 6.851], [7.386, 6.855, 8.309], [3.192, 1.634, 9.327], [7.171, 6.848, 5.126], [2.178, 2.823, 9.74], [4.855, 5.836, 9.41], [3.984, 4.397, 11.678], [9.02, 3.366, 15.099], [3.939, 0.171, 9.47], [9.109, 8.343, 10.112], [6.992, 1.129, 14.021], [1.708, 10.411, 6.408], [7.702, 8.119, 7.343], [9.097, 1.572, 5.036], [2.102, 0.346, 14.134], [0.058, 5.556, 10.836], [4.488, 10.1, 8.006], [6.295, 1.896, 7.148], [0.161, 8.733, 9.805], [2.806, 5.542, 12.428], [5.653, 8.899, 5.831], [4.717, 10.113, 6.397], [10.487, 3.394, 6.338], [2.721, 4.138, 10.515], [5.167, 6.796, 12.17], [4.375, 6.806, 10.704], [3.722, 5.727, 22.864], [4.471, 5.878, 19.298], [7.532, 6.577, 15.782], [5.16, 9.23, 21.337], [2.601, 2.852, 16.337], [2.336, 4.34, 14.92], [6.621, 7.439, 12.495], [8.962, 0.684, 18.665], [3.123, 7.449, 18.955], [4.722, 2.155, 19.241], [8.115, 2.564, 18.065], [8.592, 7.286, 14.334], [1.28, 5.729, 22.813], [-0.09, 2.23, 21.332], [8.972, 9.229, 22.864], [4.045, 0.48, 21.046], [3.022, 4.514, 17.444], [7.265, 3.44, 16.317], [0.145, 5.799, 15.646], [9.294, 7.48, 21.049], [6.159, 8.845, 17.592], [4.047, 7.478, 21.05], [-0.4, 9.313, 19.107], [9.296, 3.98, 21.048], [1.079, 9.971, 17.17], [1.28, 2.23, 22.805], [2.802, 10.383, 12.751], [7.826, 3.978, 22.441], [5.163, 2.229, 21.342], [9.603, 3.836, 18.654], [8.972, 5.729, 22.864], [9.822, 7.491, 18.321], [6.171, 8.045, 15.704], [4.046, 3.978, 21.05], [1.321, 0.477, 20.85], [7.414, 10.175, 18.031], [-0.089, 5.73, 21.338], [1.28, 9.233, 22.81], [2.574, 3.977, 22.438], [6.531, 2.232, 22.82], [6.574, 3.975, 20.857], [8.494, 0.493, 14.048], [4.701, 4.068, 18.48], [2.237, 6.09, 16.307], [6.573, 0.485, 20.857], [1.422, 6.739, 18.092], [6.573, 7.479, 20.856], [3.721, 9.228, 22.861], [2.574, 0.478, 22.436], [-0.167, 2.151, 19.3], [5.16, 5.728, 21.34], [3.684, 7.269, 17.041], [2.575, 7.478, 22.439], [6.53, 9.233, 22.81], [4.921, 0.008, 17.045], [1.324, 3.981, 20.851], [0.669, 1.176, 13.767], [7.825, 7.479, 22.44], [8.974, 2.228, 22.861], [9.294, 0.479, 21.046], [4.856, 9.04, 19.167], [1.887, 6.855, 14.34], [3.721, 2.227, 22.864], [7.882, 7.486, 17.64], [2.394, 9.368, 18.642], [3.809, 0.401, 18.713], [6.531, 5.73, 22.812], [1.924, 9.835, 15.361], [0.008, 8.314, 16.62], [1.323, 7.479, 20.855], [-0.089, 9.229, 21.336], [7.826, 0.479, 22.44], [6.99, 4.287, 13.076], [9.915, 5.707, 19.267], [6.691, 2.359, 13.045], [0.534, 4.4, 13.146], [4.868, 1.254, 12.297], [8.748, 4.936, 16.956], [0.21, 8.401, 12.137], [4.606, 2.658, 16.654], [9.299, 3.23, 11.529], [8.223, 7.023, 12.712], [6.791, 4.918, 14.981], [1.834, 6.064, 10.578], [0.007, 7.693, 14.77], [0.45, 3.589, 16.987], [2.694, 7.187, 13.015], [5.3, 1.314, 16.328], [2.338, 1.219, 17.561], [1.764, 5.301, 13.705], [5.716, 8.689, 13.905], [2.87, 1.69, 14.658], [5.238, 5.211, 12.62], [-0.469, 0.622, 17.071], [1.958, 2.938, 13.239], [2.56, 9.331, 11.633]]}, "run_times": ["melt and quench of 2 cells with the learned potential PET-MAD, 64 runs (168 atoms): 2,767 to 6,503 s each on 4 vCPUs (AMD EPYC, Intel Xeon).", "r²SCAN relaxation, 128 runs (168 atoms): 121 to 727 s each on 16 vCPUs (AMD EPYC, Intel Xeon).", "HSE06 single point, 4 runs (168 atoms): 395 to 955 s each on 16 vCPUs (AMD EPYC, Intel Xeon)."]}